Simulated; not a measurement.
{"formula": "CaGe(BO3)2", "space_group": "C2/c", "property": "elastic stiffness", "method": {"name": "r²SCAN, from the stresses under strains of about 1% with the atoms relaxed, at 0 K", "program": "dft", "known_error": "In our tests of r²SCAN on semiconductors and insulators without moments, the bulk modulus was typically 6% from the measured one (167 crystals), and the shear modulus 4%, mostly too high (57)."}, "notes": ["The constants are the independent ones, in Voigt's notation, with x along a and y in the plane of a and b.", "The first three moduli are a polycrystal's, as Hill's means of Reuss's and Voigt's bounds, and they give the sound speeds and the Debye temperature. The hydrostatic bulk modulus is a single crystal's, in the limit of zero pressure. The minimum conductivity is Cahill's estimate of what vibrations alone would carry in the same solid fully disordered, at high temperature, and isn't the crystal's.", "An elastically stable crystal can still have unstable vibrations.", "The remaining notes are on the crystal's structure and ground state.", "The gap in r²SCAN is typically 20 to 30% too narrow, by our tests."], "values": {"bulk_modulus_GPa": 137, "shear_modulus_GPa": 66.7, "young_modulus_GPa": 172, "poisson_ratio": 0.29, "elastically_stable": true, "elastic_constants_GPa": {"C11": 204, "C12": 148, "C13": 99.3, "C22": 318, "C23": 81.6, "C33": 177, "C44": 65.1, "C55": 71.6, "C66": 113, "C15": 51.5, "C25": 20.5, "C35": 21.0, "C46": 21.7}, "density_g_per_cm3": 3.76, "hydrostatic_bulk_modulus_GPa": 124, "bulk_modulus_bounds_GPa": [124, 151], "shear_modulus_bounds_GPa": [58.8, 74.6], "universal_anisotropy_index": 1.6, "bulk_over_shear_modulus": 2.06, "young_moduli_along_x_y_z_GPa": [92.5, 206, 128], "linear_compressibilities_along_x_y_z_per_TPa": [3.41, 0.83, 3.82], "longitudinal_sound_speed_km_per_s": 7.75, "transverse_sound_speed_km_per_s": 4.21, "mean_sound_speed_km_per_s": 4.7, "debye_temperature_K": 646, "minimum_lattice_thermal_conductivity_W_per_m_K": 1.9}, "structure": {"cell": {"a": 7.962, "b": 8.866, "c": 5.937, "beta": 104.16}, "sites": [["Ca", "4e", 0, 0.1079, 0.25], ["Ge", "4e", 0, 0.6887, 0.25], ["B", "8f", 0.2056, 0.407, 0.2016], ["O", "8f", 0.0924, 0.3073, 0.0689], ["O", "8f", 0.1325, 0.1416, 0.6767], ["O", "8f", 0.1787, 0.4426, 0.7253]], "relaxed_in": "r²SCAN", "starting_structure": "a calculated one from the Alexandria database"}, "ground_state": {"method": "r²SCAN", "program": "dft", "energy_above_hull_meV_per_atom": 54, "magnetic_order": "none"}, "run_times": {"this_property": ["r²SCAN relaxation in a fixed cell for the elastic constants, 9 runs (20 atoms, 96 k-points): from 9 s (2 steps) to 40 s (6 steps) on 16 vCPUs (Intel Xeon), summing to 3.2 min."]}}